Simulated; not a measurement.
{"formula": "K2PbBe2F8", "space_group": "R-3m", "property": "effective masses", "method": {"name": "r²SCAN without spin–orbit coupling or phonons, as the bare bands' conductivity masses, averaged over each edge's carriers at 300 K", "program": "The DFT code and BoltzTraP2 26.3.1"}, "notes": ["A carrier's mass is the harmonic mean over directions.", "The distance to the next band is the least at one k-point, among the states within 0.1 eV of the edge.", "Spin–orbit coupling on its heavy atoms can change the masses markedly.", "Coordinates of k are in the reciprocal axes of the conventional cell.", "The remaining notes are on the crystal's structure and ground state.", "Without spin–orbit coupling, the gap in r²SCAN of a halide of Tl or Pb is typically about 10% too narrow.", "With spin–orbit coupling a gap in r²SCAN is usually too narrow, so it needn't be nearer the real one than the gap without."], "caution": "Some of these results are doubtful; see the notes after them.", "values": {"electron_mass_mₑ": 1.4, "electron_masses_by_direction_mₑ": {"in the ab plane": 1.2, "along c": 2.3}, "electron_density_of_states_mass_mₑ": 3.0, "effective_density_of_conduction_states_at_300_K_per_cm3": 1.3e+20, "conduction_bottom_at": "zone-boundary point k = (0.5, 0, 0.5)", "distance_to_the_next_conduction_band_eV": 0.88, "hole_mass_mₑ": 5.3, "hole_masses_by_direction_mₑ": {"in the ab plane": 4.5, "along c": 8.6}, "hole_density_of_states_mass_mₑ": 15, "effective_density_of_valence_states_at_300_K_per_cm3": 1.5e+21, "valence_top_at": "near k = (0.25, 0.37, 1)", "distance_to_the_next_valence_band_eV": 0.77}, "structure": {"cell": {"a": 5.401, "c": 20.465}, "sites": [["K", "6c", 0, 0, 0.2025], ["Pb", "3a", 0, 0, 0], ["Be", "6c", 0, 0, 0.403], ["F", "6c", 0, 0, 0.3279], ["F", "18h", 0.1566, 0.8434, 0.5717]], "relaxed_in": "r²SCAN", "starting_structure": "a measured one from the Crystallography Open Database"}, "ground_state": {"method": "r²SCAN", "program": "dft", "energy_above_hull_meV_per_atom": 0, "magnetic_order": "none"}, "notes_on_the_results": {"on_the_method": {"known_error": "We have no test on bands as narrow as its holes', whose masses depend strongly on the functional, and whose real carriers often hop as small polarons."}}, "run_times": {"this_property": ["r²SCAN single point with band energies, 2 runs (13 atoms, 108 k-points): 6 s (bands at 1 k-point) and 7 s (bands at 40 k-points) on 4 vCPUs (AMD EPYC).", "r²SCAN single point with band energies, 4 runs (13 atoms, 108 k-points): from 6 s (bands at 209 k-points) to 14 s (bands at 320 k-points) on 16 vCPUs (AMD EPYC), summing to 38 s.", "BoltzTraP2, band interpolation and Boltzmann transport (13 atoms, 2 bands, 438 irreducible k-points): 3 s on 4 vCPUs (Intel Xeon).", "Together these used 11 vCPU-minutes."]}}